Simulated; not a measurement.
{"material": "amorphous SiO₂/largely crystalline HfO₂ with an oxide layer of 75% Ge and 25% Al", "family": "dipole layers between amorphous silica and largely crystalline hafnia", "design": {"dopant": "Ge", "codopant": "Al", "share": 25}, "added_cations_1e14_per_cm2": {"Al": 1.81, "Ge": 5.44}, "method": "Learned potentials made this structure. NEP89 quenched the two films, and PET-MAD relaxed them, and then, with every mass set to 25 u, melted the middle of the stack at 5000 K, held it at 3200 K for 4.5 ps, cooled it to 1400 K in 9 ps and then to 100 K, and relaxed it. r²SCAN at 500 eV (PAW, Γ point, dipole correction) then relaxed it for up to 12 steps, towards 0.12 eV/Å. Atoms tagged 0 stayed where the potentials put them, and those tagged 2 moved as one body. The undoped stacks' and crystalline oxides' values were calculated beforehand in the DFT code, with the same PAW files. A threshold shift is the vacuum step of a blank, which is the same stack with a layer of HfO₂, less this stack's.", "check_against_measurements": "This method missed its check: for six elements, differences between mean shifts were 0.32 V off, where 0.25 was allowed and predicting no change gives 0.44. That supports a large change's direction, and not its size. The other quantities are unchecked. Measured with Al alone, in other stacks: +40 mV for each 10¹⁴/cm² (Suarez-Segovia et al., IEEE Electron Device Letters), and +0.12 V for 0.56 nm of its oxide (Zheng et al., IEEE Transactions on Electron Devices, 2022). No measured shift was compared for Ge.", "limits": "There is no silicon channel, gate metal or fixed charge, and the layer was put at the interface by hand. The potentials have no explicit long-range electrostatics. PET-MAD's energies favour large dipoles more than r²SCAN's do, so it probably exaggerates differences between layers. The slab's free faces can set its gap. The melt's height is fixed by an assumed volume for each oxide, which the added thickness mostly repeats.", "note": "This is one small glass. Its step scatters from glass to glass by 0.6 to 1.2 V, depending on the layer, so only the mean of many is a prediction. A state's shares are as the DFT code divides it among the atoms, and another division would give other shares.", "zero_of_the_shifts": "The blank only adds HfO₂ to HfO₂, which should shift nothing, yet its vacuum step lies 0.26 ± 0.05 V from that of the stack with no layer, for an unknown cause. So the zero of these shifts is unsure by about that much, and those from the blank were mostly more negative than the measured ones.", "threshold_shift_of_all_cells_V": {"mean": 0.017, "standard_error": 0.077, "cells": 126, "mean_from_the_stack_with_no_layer": 0.277}, "r2SCAN": {"vacuum_step_hafnia_less_silica_eV": -1.543, "slab_gap_eV": 4.258, "highest_filled_state_shares": {"O": 0.96, "Si": 0.0, "Hf": 0.03, "Ge": 0.01, "Al": 0.0}, "lowest_empty_state_shares": {"O": 0.6, "Si": 0.05, "Hf": 0.09, "Ge": 0.23, "Al": 0.03}, "threshold_shift_V": -0.075, "largest_force_left_eV_per_angstrom": 0.096, "dopants": {"Al": {"effective_coordination_number": 3.8, "oxygen_bond_angstrom": 1.752, "share_of_its_oxygens_on_Si": 0.38, "share_of_its_oxygens_on_Hf": 0.38}, "Ge": {"effective_coordination_number": 4.14, "oxygen_bond_angstrom": 1.774, "share_of_its_oxygens_on_Si": 0.36, "share_of_its_oxygens_on_Hf": 0.45}}, "Si_O_Si_bridges": 41, "oxygens_on_one_Si": 14, "O_O_bonds": 0}, "structure_from_the_learned_potentials": {"cell_angstrom": [10.5, 10.5, 29.0], "elements": "O O O O Si O Si O O O O O Si O O Si Si Si O Si Si O O O Si O Si O O Si O O O Si O O O O O Si Si O O Si O O O O O Si Si O O O O O O Si Si O Si O O O Si Si O O Si O O Si O O Hf Hf O O O O O O O O O Hf Hf O Hf O Hf Hf Hf Hf O O Hf O Hf O O O O O O O O Hf Hf O Hf Hf Hf O O O Hf O O O O O O Hf O Hf O O O O O O Hf Hf O O O Hf O O O O Hf Hf Ge O O Ge O Ge O Al O Ge O O O O O Ge O O O Ge O O Al", "tags": "10110000110111101011100100001110110111110001000101110100000011100101001011211212112221121211122221221211121222221122222121121111121221211112221211111111111111111111111", "positions_angstrom": [[2.758, 7.254, 10.456], [8.443, 6.073, 7.81], [6.636, 5.417, 12.42], [4.957, 10.085, 11.779], [9.724, 2.888, 8.292], [2.887, 0.908, 7.996], [4.263, 3.494, 6.964], [10.034, 6.24, 5.8], [0.873, 8.997, 10.077], [7.258, 9.188, 16.299], [4.219, 4.968, 6.297], [10.485, 6.518, 10.113], [3.599, 1.791, 9.217], [5.238, 5.907, 10.209], [2.785, 4.815, 10.114], [7.697, 0.242, 5.821], [2.589, 3.693, 11.261], [8.454, 5.959, 6.177], [7.037, 1.294, 11.262], [3.655, 4.578, 14.011], [2.928, 7.689, 14.691], [3.634, 6.554, 8.159], [2.22, 6.694, 5.994], [8.787, 3.215, 11.939], [1.938, 1.7, 6.91], [7.77, 4.581, 5.587], [6.352, 8.117, 6.081], [4.83, 7.526, 5.937], [8.029, 5.893, 10.288], [5.9, 0.287, 10.67], [6.777, 3.682, 10.322], [3.028, 2.708, 6.208], [8.92, 8.795, 8.972], [9.262, 5.783, 9.228], [8.655, 2.882, 7.104], [8.948, 2.119, 9.536], [3.356, 8.689, 13.465], [5.167, 4.51, 14.603], [2.811, 2.216, 10.577], [7.916, 2.566, 10.75], [7.491, 9.409, 8.464], [9.236, 10.458, 5.378], [0.541, 7.594, 7.895], [0.055, 1.116, 16.236], [6.641, 9.567, 5.349], [3.904, 3.24, 8.556], [10.012, 4.357, 8.926], [6.69, 9.674, 9.826], [6.643, 8.289, 7.664], [3.675, 6.111, 9.728], [6.62, 5.237, 10.809], [3.345, 0.891, 13.425], [7.672, 0.173, 7.456], [0.98, 7.693, 12.281], [0.144, 10.117, 7.663], [0.609, 8.67, 5.494], [5.844, 3.1, 6.793], [0.024, 8.908, 8.743], [0.727, 7.261, 6.295], [7.322, 1.73, 5.269], [1.179, 7.513, 10.707], [3.644, 4.1, 12.448], [3.193, 6.14, 14.178], [1.306, 0.767, 5.738], [0.179, 10.134, 6.032], [4.259, 10.033, 13.24], [0.671, 2.4, 7.71], [7.934, 4.144, 14.792], [3.73, 6.478, 6.561], [7.495, 7.1, 5.535], [4.948, 1.034, 9.607], [7.357, 3.101, 6.176], [6.553, 1.968, 15.982], [4.54, 3.791, 18.19], [7.399, 7.099, 23.303], [1.037, 3.436, 19.666], [10.302, 3.986, 18.154], [8.547, 1.85, 23.731], [7.48, 8.671, 19.547], [8.873, 3.601, 21.918], [7.73, 0.396, 18.377], [4.948, 8.764, 19.948], [3.297, 5.346, 23.728], [0.899, 3.597, 21.725], [0.86, 8.849, 23.683], [3.435, 8.72, 18.119], [8.799, 5.383, 18.601], [8.548, 8.848, 23.731], [6.163, 3.766, 19.56], [6.148, 3.602, 21.718], [5.886, 0.192, 16.097], [8.228, 2.845, 16.222], [0.994, 7.143, 19.619], [7.4, 3.599, 23.304], [3.303, 8.853, 23.727], [6.107, 8.851, 23.672], [4.739, 8.852, 22.197], [2.463, 1.86, 19.936], [9.991, 8.85, 22.209], [3.302, 1.85, 23.727], [9.978, 5.587, 13.334], [3.618, 3.599, 21.91], [3.543, 8.329, 16.035], [7.484, 5.3, 20.088], [2.506, 5.225, 16.739], [3.623, 7.1, 21.918], [5.028, 10.342, 17.94], [4.738, 1.851, 22.197], [7.402, 0.098, 23.304], [0.858, 1.851, 23.685], [9.99, 1.85, 22.21], [2.152, 3.598, 23.308], [6.277, 10.356, 19.593], [10.268, 5.356, 20.172], [8.872, 7.103, 21.912], [6.102, 5.35, 23.675], [2.152, 7.099, 23.308], [6.149, 7.098, 21.716], [0.901, 7.102, 21.724], [7.318, 6.584, 17.91], [3.622, 0.102, 21.911], [1.994, 2.924, 17.76], [2.242, 8.779, 19.858], [2.157, 0.099, 23.309], [4.43, 6.823, 18.205], [6.192, 6.987, 19.497], [1.712, 7.647, 17.718], [5.312, 1.822, 19.812], [10.364, 1.825, 20.091], [0.855, 5.354, 23.676], [4.98, 5.316, 20.11], [8.545, 5.352, 23.727], [4.736, 5.349, 22.2], [3.654, 1.779, 18.269], [6.106, 1.852, 23.671], [1.203, 7.6, 14.915], [7.611, 3.65, 18.038], [8.89, 9.257, 18.161], [9.523, 8.28, 16.325], [8.875, 0.099, 21.918], [0.901, 0.098, 21.728], [6.15, 0.099, 21.718], [1.132, 0.156, 19.589], [9.986, 5.353, 22.203], [10.488, 7.207, 13.586], [1.115, 3.719, 11.873], [10.451, 5.527, 16.184], [6.72, 5.204, 14.152], [1.373, 0.745, 15.361], [8.088, 8.034, 15.27], [0.027, 2.808, 16.002], [10.09, 4.194, 12.38], [3.982, 1.374, 16.186], [2.828, 1.646, 14.908], [9.909, 7.104, 18.354], [9.036, 0.993, 15.715], [10.49, 0.27, 17.688], [2.54, 0.074, 18.103], [2.668, 3.421, 14.733], [3.528, 5.29, 18.193], [10.174, 9.124, 19.874], [6.924, 6.778, 14.922], [5.446, 10.082, 14.319], [0.998, 4.174, 16.747], [9.041, 8.184, 13.77], [2.225, 5.349, 19.424], [0.407, 7.168, 16.626]]}, "structure_after_r2SCAN": {"cell_angstrom": [10.5, 10.5, 29.0], "elements": "O O O O Si O Si O O O O O Si O O Si Si Si O Si Si O O O Si O Si O O Si O O O Si O O O O O Si Si O O Si O O O O O Si Si O O O O O O Si Si O Si O O O Si Si O O Si O O Si O O Hf Hf O O O O O O O O O Hf Hf O Hf O Hf Hf Hf Hf O O Hf O Hf O O O O O O O O Hf Hf O Hf Hf Hf O O O Hf O O O O O O Hf O Hf O O O O O O Hf Hf O O O Hf O O O O Hf Hf Ge O O Ge O Ge O Al O Ge O O O O O Ge O O O Ge O O Al", "tags": "10110000110111101011100100001110110111110001000101110100000011100101001011211212112221121211122221221211121222221122222121121111121221211112221211111111111111111111111", "positions_angstrom": [[2.733, 7.222, 10.444], [8.443, 6.073, 7.81], [6.575, 5.176, 12.393], [4.928, 9.904, 11.688], [9.724, 2.888, 8.292], [2.887, 0.908, 7.996], [4.263, 3.494, 6.964], [10.034, 6.24, 5.8], [0.875, 8.99, 10.076], [7.238, 8.83, 16.263], [4.219, 4.968, 6.297], [10.44, 6.533, 10.097], [3.577, 1.786, 9.21], [5.21, 5.833, 10.205], [2.75, 4.788, 10.12], [7.697, 0.242, 5.821], [2.53, 3.633, 11.233], [8.454, 5.959, 6.177], [6.995, 1.236, 11.253], [3.638, 4.277, 13.996], [2.93, 7.399, 14.631], [3.634, 6.554, 8.159], [2.22, 6.694, 5.994], [8.744, 3.117, 11.915], [1.938, 1.7, 6.91], [7.77, 4.581, 5.587], [6.352, 8.117, 6.081], [4.83, 7.526, 5.937], [7.99, 5.83, 10.291], [5.861, 0.227, 10.66], [6.775, 3.599, 10.22], [3.028, 2.708, 6.208], [8.92, 8.803, 8.971], [9.232, 5.765, 9.236], [8.655, 2.882, 7.104], [8.953, 2.076, 9.512], [3.377, 8.372, 13.386], [5.154, 4.181, 14.571], [2.702, 2.176, 10.514], [7.889, 2.486, 10.709], [7.491, 9.409, 8.464], [9.236, 10.458, 5.378], [0.541, 7.594, 7.895], [0.05, 0.691, 16.156], [6.641, 9.567, 5.349], [3.904, 3.24, 8.556], [10.012, 4.357, 8.926], [6.674, 9.655, 9.803], [6.643, 8.289, 7.664], [3.651, 6.076, 9.722], [6.587, 5.128, 10.774], [3.326, 0.573, 13.353], [7.672, 0.173, 7.456], [0.951, 7.641, 12.263], [0.144, 10.117, 7.663], [0.609, 8.67, 5.494], [5.844, 3.1, 6.793], [0.024, 8.908, 8.743], [0.727, 7.261, 6.295], [7.322, 1.73, 5.269], [1.155, 7.494, 10.686], [3.626, 3.894, 12.414], [3.169, 5.835, 14.18], [1.306, 0.767, 5.738], [0.179, 10.134, 6.032], [4.248, 9.735, 13.145], [0.671, 2.4, 7.71], [7.906, 3.778, 14.733], [3.73, 6.478, 6.561], [7.495, 7.1, 5.535], [4.911, 1.03, 9.641], [7.357, 3.101, 6.176], [6.56, 1.538, 15.942], [4.575, 3.323, 18.12], [7.421, 6.634, 23.222], [1.044, 2.981, 19.577], [10.348, 3.599, 18.054], [8.568, 1.385, 23.65], [7.486, 8.22, 19.475], [8.895, 3.136, 21.837], [7.796, -0.029, 18.386], [4.966, 8.316, 19.865], [3.318, 4.881, 23.648], [0.921, 3.132, 21.644], [0.882, 8.384, 23.603], [3.459, 8.293, 18.056], [8.81, 4.931, 18.552], [8.57, 8.383, 23.65], [6.188, 3.302, 19.482], [6.169, 3.137, 21.637], [5.825, -0.212, 16.0], [8.229, 2.426, 16.127], [1.03, 6.679, 19.532], [7.421, 3.135, 23.224], [3.324, 8.388, 23.646], [6.128, 8.386, 23.591], [4.76, 8.387, 22.117], [2.472, 1.41, 19.867], [10.012, 8.385, 22.128], [3.323, 1.385, 23.646], [9.856, 5.518, 13.277], [3.64, 3.135, 21.829], [3.592, 8.022, 15.965], [7.482, 4.847, 20.024], [2.584, 4.76, 16.702], [3.644, 6.635, 21.837], [5.042, 9.941, 17.877], [4.76, 1.387, 22.116], [7.424, -0.367, 23.223], [0.879, 1.386, 23.605], [10.012, 1.386, 22.129], [2.174, 3.133, 23.227], [6.297, 9.919, 19.52], [10.28, 4.893, 20.102], [8.893, 6.638, 21.832], [6.124, 4.886, 23.594], [2.174, 6.635, 23.228], [6.17, 6.633, 21.635], [0.923, 6.638, 21.643], [7.35, 6.158, 17.855], [3.644, -0.362, 21.83], [1.997, 2.459, 17.686], [2.26, 8.318, 19.791], [2.178, -0.366, 23.228], [4.461, 6.384, 18.126], [6.206, 6.543, 19.42], [1.748, 7.204, 17.637], [5.328, 1.372, 19.756], [10.37, 1.376, 19.998], [0.876, 4.889, 23.595], [4.982, 4.851, 20.013], [8.566, 4.888, 23.646], [4.757, 4.884, 22.119], [3.66, 1.33, 18.21], [6.128, 1.388, 23.59], [1.209, 7.352, 14.868], [7.645, 3.215, 17.957], [8.891, 8.808, 18.107], [9.493, 7.802, 16.275], [8.896, -0.365, 21.837], [0.922, -0.366, 21.648], [6.171, -0.366, 21.637], [1.137, -0.302, 19.506], [10.008, 4.888, 22.122], [10.454, 7.107, 13.538], [1.07, 3.7, 11.871], [10.585, 5.096, 16.014], [6.707, 4.869, 14.103], [1.374, 0.349, 15.272], [8.066, 7.715, 15.203], [0.03, 2.382, 15.937], [10.03, 4.093, 12.387], [3.954, 0.979, 16.112], [2.799, 1.298, 14.839], [9.966, 6.606, 18.257], [9.037, 0.568, 15.623], [10.502, -0.178, 17.594], [2.547, -0.375, 18.041], [2.654, 3.074, 14.666], [3.581, 4.836, 18.155], [10.192, 8.649, 19.791], [6.947, 6.43, 14.871], [5.466, 9.741, 14.189], [1.05, 3.742, 16.653], [9.002, 8.075, 13.737], [2.262, 4.897, 19.373], [0.428, 6.729, 16.552]]}, "run_times": ["melt and quench of 2 cells with the learned potential PET-MAD, 64 runs (167 atoms): 1,915 to 5,042 s each on 4 vCPUs (AMD EPYC, Intel Xeon).", "r²SCAN relaxation, 128 runs (167 atoms): 102 to 1,306 s each on 16 vCPUs (AMD EPYC, Intel Xeon).", "HSE06 single point, 4 runs (167 atoms): 376 to 426 s each on 16 vCPUs (AMD EPYC)."]}